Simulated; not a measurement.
{"formula": "Yb2GaPO6", "space_group": "I4/m", "property": "band gap", "method": {"name": "HSE06, without phonons or spin–orbit coupling", "program": "dft", "known_error": "In our tests on two compounds of divalent ytterbium, HSE06's gap without spin–orbit coupling was 0.3 and 0.85 eV narrower than the measured one."}, "notes": ["HSE06 with spin–orbit coupling isn't set up here for magnets.", "Spin–orbit coupling, which is left out, may change this gap.", "The remaining notes are on the crystal's structure and ground state.", "r²SCAN binds trivalent Yb too weakly, by about 0.6 eV for each Yb atom beyond its usual error, and divalent YbCl₂ by 0.4, in our tests against measurement.", "r²SCAN can give a metal moments that are too large, or that the real one lacks, and can choose the wrong order."], "caution": "Some of these results are doubtful; see the notes after them.", "values": {"band_gap_eV": 0.35, "gap_type": "direct", "valence_top_at": "Γ", "conduction_bottom_at": "Γ", "least_direct_gap_eV": 0.35, "band_gap_with_spin_orbit_eV": null}, "structure": {"cell": {"a": 5.195, "c": 7.534}, "sites": [["Yb", "4d", 0, 0.5, 0.25], ["Ga", "2a", 0, 0, 0], ["P", "2b", 0, 0, 0.5], ["O", "4e", 0, 0, 0.2676], ["O", "8h", 0.2244, 0.311, 0]], "relaxed_in": "r²SCAN", "starting_structure": "a calculated one from the Alexandria database"}, "ground_state": {"method": "r²SCAN", "program": "dft", "energy_above_hull_meV_per_atom": 365, "band_gap_eV": 0.0, "band_gap_with_spin_orbit_eV": 0.0, "magnetic_order": "ferromagnetic", "kind_of_order_is_decided_in_this_method": false}, "notes_on_the_results": {"notes": ["HSE06 loses the moments that r²SCAN has, so its result is for a state without any.", "The remaining notes are on the crystal's structure and ground state.", "The magnetic order is undecided, since no order with opposed spins was tried.", "r²SCAN puts ytterbium's filled 4f states too high, which often closes a gap, and then makes its magnetic order unreliable. In that functional the crystal's electrons nearly fill whole bands, so the real one may well be a semiconductor.", "Spin–orbit coupling takes the ground state's density of states at the Fermi level from 0.75 to 1.37 per eV per atom. So large a change may come from a sharp peak, and is then unreliable.", "Its moment on Yb probably comes from its 4f states lying too high, since divalent Yb has none."]}, "run_times": {"this_property": ["HSE06 single point with band energies, 2 runs (10 atoms, 6×6×6 k-mesh, spin-polarised): 3.2 min (bands at 3 k-points) and 3.3 min (bands at 4 k-points) on 16 vCPUs (Intel Xeon)."]}}